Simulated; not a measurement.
{"formula": "Pb2TeS", "space_group": "R-3m", "property": "spin–orbit splittings at the band edges", "method": {"name": "r²SCAN with spin–orbit coupling", "program": "dft", "known_error": "In our tests on 11 semiconductors with no atom heavier than tellurium, r²SCAN's split-off energies were typically 5% under the measured ones (in Carrier and Wei, arXiv:cond-mat/0403409), while its gaps are usually too narrow, and its spin splittings have had only one test against measurement (Sakano et al., arXiv:1205.3005)."}, "notes": ["The bands, and so the gap, were made self-consistent with spin–orbit coupling, with no atom moved.", "The crystal has an inversion, which with time reversal keeps every level twofold, so no band's spins are split.", "Coordinates of k are in the reciprocal axes of the conventional cell.", "The remaining notes are on the crystal's structure and ground state.", "The ground state's two gaps alone don't show whether spin–orbit coupling has inverted the bands.", "Without spin–orbit coupling, the gap in r²SCAN+rVV10 of a compound of Pb, Bi or Po can be far wider than the real one, as it is in PbTe and Bi₂Te₃.", "With spin–orbit coupling a gap in r²SCAN+rVV10 is usually too narrow, unless the bands are inverted, so it needn't be nearer the real one than the gap without."], "caution": "Some of these results are doubtful; see the notes after them.", "structure": {"cell": {"a": 4.396, "c": 21.479}, "sites": [["Pb", "6c", 0, 0, 0.2414], ["Te", "3a", 0, 0, 0], ["S", "3b", 0, 0, 0.5]], "relaxed_in": "r²SCAN+rVV10", "starting_structure": "a calculated one from the Materials Project"}, "values": {"r²SCAN_gap_without_the_coupling_eV": 0.83, "r²SCAN_gap_with_the_coupling_eV": 0.15, "valence_top_at": "Γ", "conduction_bottom_at": "zone-boundary point k = (0, 0.5, 1)", "valence_spin_splitting_meV": 0, "valence_spin_splitting_coefficient_α_eV_Å": 0, "conduction_spin_splitting_meV": 0, "conduction_spin_splitting_coefficient_α_eV_Å": 0}, "ground_state": {"method": "r²SCAN+rVV10", "program": "dft", "energy_above_hull_meV_per_atom": 23, "magnetic_order": "none"}, "notes_on_the_results": {"notes": ["In so narrow a gap the coupling may have inverted the bands, which this calculation doesn't check.", "Without the coupling, the valence edge at Γ has three levels within 868 meV. With it, the second pair of levels there lies 706 meV lower than the first, and the third 1.24 eV lower. The closest fit to one threefold level has a split-off energy of 660 meV. That doesn't count as a value, since levels so far apart may be unrelated, and fit by chance.", "Without the coupling, the conduction edge at the zone-boundary point k = (0, 0.5, 1) has three levels within 1.04 eV. With it, the second pair of levels there lies 1.44 eV higher than the first, and the third 2.16 eV higher. The closest fit to one threefold level has a split-off energy of 1.57 eV. That doesn't count as a value, since levels so far apart may be unrelated, and fit by chance."]}, "run_times": {"this_property": ["r²SCAN single point, 2 runs (4 atoms): 4 s (108 k-points) and 6 s (392 k-points) on 4 vCPUs (Intel Xeon).", "r²SCAN single point with band energies, 2 runs (4 atoms, 196 k-points): 5 s (bands at 98 k-points) and 10 s (bands at 8 k-points) on 4 vCPUs (Intel Xeon).", "r²SCAN+SOC single point with band energies (4 atoms, 108 k-points, with a search for the band edges over many further k-points): 5 s on 16 vCPUs (Intel Xeon).", "Together these used 3.0 vCPU-minutes."]}}